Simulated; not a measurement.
{"formula": "AgHfGe2O7", "space_group": "C2", "property": "altermagnetism and spin splitting", "method": {"name": "r²SCAN", "program": "dft", "known_error": "Its classing of a given order agreed with a second analysis for all 137 antiferromagnets in our tests, so it is as sure as the calculated order and structure."}, "notes": ["The values leave out spin–orbit coupling.", "The remaining notes are on the crystal's structure and ground state.", "r²SCAN can choose the wrong magnetic order, or give one to a crystal that really has none."], "caution": "The crystal's structure or ground state is in some doubt; see the notes after the results.", "values": {"is_altermagnet": false, "largest_spin_moment_within_a_sphere_μB": 0.47}, "structure": {"cell": {"a": 6.938, "b": 8.704, "c": 4.951, "beta": 103.75}, "sites": [["Ag", "2a", 0, 0, 0], ["Hf", "2a", 0, 0.6175, 0], ["Ge", "4c", 0.2094, 0.2885, 0.4142], ["O", "2b", 0, 0.2089, 0.5], ["O", "4c", 0.107, 0.8026, 0.2749], ["O", "4c", 0.164, 0.4654, 0.2548], ["O", "4c", 0.2449, 0.6479, 0.8193]], "relaxed_in": "r²SCAN", "starting_structure": "a calculated one from the Open Quantum Materials Database"}, "ground_state": {"method": "r²SCAN", "program": "dft", "energy_above_hull_meV_per_atom": 65, "magnetic_order": "antiferromagnetic"}, "notes_on_the_results": {"notes": ["In the calculated order, spins are parallel out to 4.95 Å, and opposed in all of the Ag–Ag pairs at 5.57 Å and in all at 6.88 Å. The real crystal's pattern can be another.", "It isn't an altermagnet, since a translation takes one spin's atoms to the other's, which makes the two spins' bands the same at every k-point. None of the orders that were searched is one.", "The remaining notes are on the crystal's structure and ground state.", "Without a U, the gap in r²SCAN of a compound with moments on an open d shell can be several times too narrow."]}}